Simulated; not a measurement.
{"formula": "Mg2Ir2B", "space_group": "Cmmm", "property": "optical response and colour of a metal", "method": {"name": "r²SCAN", "program": "dft", "known_error": "In our tests on 21 metals, its reflectance near 633 nm missed the measured one by 4 percentage points in the median, but by 19 to 28 in copper, TiN and AuAl₂, and in an earlier test by 38 in VN."}, "notes": ["The spectrum is that of independent particles, without local fields or spin–orbit coupling. The free electrons' damping isn't calculated, but taken as 0.1 eV. The transitions between bands are smeared by 0.1 eV, and their lifetimes, which would smooth peaks and dips, are left out.", "A reflectance is a flat surface's at normal incidence, and the colour is that of its mirror reflection in daylight. They and ε are means over polarisations. The film is free-standing and has that mean ε, and the sunlight is AM1.5G. The sphere is far smaller than the wavelength, and a value for a range is a mean over photon energy.", "The lowest plasmon is taken as the first energy at which ε₁ rises through zero with an ε₂ under 2, or under 5 if that zero is sharp. The strongest peak of energy loss can lie far higher."], "caution": "The crystal's structure or ground state is in some doubt; see the notes after the results.", "structure": {"cell": {"a": 5.777, "b": 8.335, "c": 2.971}, "sites": [["Mg", "4i", 0, 0.2871, 0], ["Ir", "4h", 0.2444, 0, 0.5], ["B", "2a", 0, 0, 0]], "relaxed_in": "r²SCAN", "starting_structure": "a calculated one from the Open Quantum Materials Database"}, "values": {"unscreened_plasma_energy_of_free_electrons_eV": 4.75, "least_unscreened_plasma_energy_over_polarisations_eV": 3.65, "polarisation_of_plasmon_and_onset": "along b", "lowest_plasmon_eV": 1.61, "interband_onset_eV": null, "width_of_clear_window_above_plasmon_eV": 0.0, "reflectance_percent": {"450 nm": 40, "550 nm": 46, "633 nm": 47, "650 nm": 46}, "permittivity_at_633_nm": {"ε1": 2.3, "ε2": 14}, "interband_ε2": {"0.5 eV": 15, "0.75 eV": 18, "1 eV": 9.5, "1.25 eV": 13, "1.5 eV": 15, "2 eV": 13, "3 eV": 8.2, "5 eV": 9.1}, "colour_CIELAB": {"L*": 73, "a*": -1, "b*": 6, "C*": 6}, "sunlight_absorbed_by_an_opaque_piece_percent": 49, "daylight_through_a_10_nm_film_percent": 34, "width_of_hyperbolic_range_eV": 0.47, "absorption_of_a_small_sphere_in_water_um2_per_um3": {"400 to 700 nm": 19, "700 to 1350 nm": 7.9}, "mean_interband_ε2_from_800_to_2500_nm": 14}, "ground_state": {"method": "r²SCAN", "program": "dft", "energy_above_hull_meV_per_atom": 44, "magnetic_order": "none"}, "notes_on_the_results": {"notes": ["The free electrons' plasma energy is 4.75 eV (3.6 along a, 5.6 along b and 4.8 along c). The plasmon is given for light polarised along b, where the crystal conducts best. With the transitions between bands, the lowest plasmon lies at 1.61 eV, where that polarisation's ε₁ rises through zero and ε₂, with the free electrons' part, is 4.4. With such a loss a zero counts only if its width is under a fifth of its energy, and this one's width is 0.25 eV, which depends on the assumed damping. By axis, the lowest plasmons are: none under 8 eV (a zero at 0.93 eV is too damped) along a, 1.61 eV along b and none under 8 eV (a zero at 0.89 eV is too damped) along c.", "Up to 8 eV, the mean ε₂ of the transitions between bands has local peaks of 22 at 0.6 eV, 15 at 1.4 eV and 9.4 at 4.8 eV. For light polarised along b, the ε₂ of the transitions between bands is already over 1 at 0.3 eV, the lowest energy that is looked at, so no onset is given. It is over 1 at the plasmon, so no clear window, in which it would stay under 1, opens there.", "At 633 nm, by axis, ε is 8.1 + 13i along a, 4.2 + 13i along b and −5.3 + 16i along c. Depending on the polarisation, it reflects 41% along a, 42% along b and 58% along c, a contrast of 17 points.", "Between 0.5 and 5 eV, a small sphere of it in water absorbs with its most prominent peak at 1.52 eV, where its cross-section for each volume is 17 μm² per μm³ and ε is −3.4 + 3.9i for the polarisation that absorbs most. By 5 eV that cross-section has risen further, to 42. The sphere's plasmon needs ε₁ near −3.5 and a small ε₂.", "From 1.02 eV to 1.49 eV the crystal is hyperbolic: ε₁ is negative for one polarisation and positive for another, and in both larger in size than ε₂. The loss matters least at 1.16 eV, where ε is 11 + 6.1i along a, −20 + 6.8i along b and 12 + 24i along c. Its lower end is set by the positive ε₁, and just beyond it ε is 4.2 + 4.7i along a. Its upper end is set by the positive ε₁, and just beyond it ε is 13 + 14i along a.", "The remaining notes are on the crystal's structure and ground state.", "The crystal's relaxation began in space group Pbam with 10 atoms in the primitive cell, and ended within 0.03 Å of the higher symmetry of space group Cmmm.", "The crystal lies 44 meV per atom above another structure of this formula, one built by analogy with a form of Mg₂Ir₂Ge, in space group Immm."]}, "run_times": {"this_property": ["r²SCAN single point with independent-particle optics (5 atoms, 864 k-points, 432-point k-mesh for the optics, 63 bands, k·p interpolation between the k-points): 39 s on 4 vCPUs (AMD EPYC)."]}}